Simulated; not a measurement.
{"formula": "Ag3PtCl2F6", "space_group": "C2/m", "property": "band gap", "method": {"name": "HSE06, without phonons or spin–orbit coupling", "program": "dft", "known_error": "In our tests HSE06 and r²SCAN disagreed on which magnets are half-metals, as on Co₂MnSi and Co₂FeSi, and we have no test of one spin's gap against measurement."}, "notes": ["HSE06 exaggerates a metal's splitting of the spins, and can make a half-metal of one that really has no such gap, or no moments.", "The calculation keeps the crystal's symmetry, so it could miss a gap that needs orbitals or charges to order, or atoms to pair.", "The remaining notes are on the crystal's structure and ground state.", "Without a U, r²SCAN can turn an insulating oxide or halide with moments into a metal.", "r²SCAN can give a metal moments that are too large, or that the real one lacks, and can choose the wrong order."], "caution": "Some of these results are doubtful; see the notes after them.", "structure": {"cell": {"a": 12.825, "b": 6.668, "c": 4.648, "beta": 88.08}, "sites": [["Ag", "2a", 0, 0, 0], ["Ag", "4f", 0.25, 0.25, 0.5], ["Pt", "2d", 0, 0.5, 0.5], ["Cl", "4i", 0.1822, 0, 0.1617], ["F", "4i", 0.3714, 0, 0.7304], ["F", "8j", 0.0667, 0.2885, 0.7168]], "relaxed_in": "r²SCAN", "starting_structure": "a calculated one from the Alexandria database"}, "values": {"band_gap_eV": 0.0, "gap_of_one_spin_eV": 3.48, "sizes_of_the_largest_moments_within_atomic_spheres_μB": {"Ag": 0.26, "Cl": 0.12}}, "ground_state": {"method": "r²SCAN", "program": "dft", "energy_above_hull_meV_per_atom": 0, "band_gap_eV": 0.0, "band_gap_with_spin_orbit_eV": 0.0, "magnetic_order": "ferromagnetic", "kind_of_order_is_decided_in_this_method": false}, "notes_on_the_results": {"notes": ["The bands touch, cross or nearly do, so any gap is under 0.05 eV.", "The band edges aren't followed once the gap has closed, so how far the bands overlap or have crossed is unknown.", "It is a half-metal in HSE06: the majority spin has a gap of 3.48 eV, with the Fermi level about 0.1 eV above the gap's lower edge.", "In r²SCAN it isn't a half-metal.", "HSE06's run for the gap ends with other moments than the ground state's: the net moment per formula unit goes from 0.53 to 1.00 μB.", "The remaining notes are on the crystal's structure and ground state.", "The magnetic order is undecided, since the lowest states are too close to rank with confidence.", "The ground state's Fermi level lies about 0.6 eV below a gap of about 1.8 eV, with 1 hole between them for every 12 atoms.", "The moments vanish in a run with spin–orbit coupling, so the magnetic order that is given may exist only without it."]}, "run_times": {"this_property": ["HSE06 single point with band energies (12 atoms, 80 k-points, bands at 9 k-points, spin-polarised): 98 s on 16 vCPUs (Intel Xeon).", "PBEsol+U single point (12 atoms, 18 k-points, spin-polarised): 14 s on 4 vCPUs (Intel Xeon).", "HSE06 single point (12 atoms, 80 k-points, spin-polarised): 1.7 min on 16 vCPUs (Intel Xeon).", "Together these used 54 vCPU-minutes."]}}